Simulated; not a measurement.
{"property": "XPS core-level shifts at a defect", "host": "wurtzite GaN", "formula": "GaN", "space_group": "P6_3mc", "defect": "an interstitial N next to an interstitial N", "symbol": "N_i–N_i(0)", "charge": 0, "series": ["Core-level shifts of the host's atoms around native defects in wurtzite GaN"], "method": "Every value is calculated by DFT, and not measured, in the plane-wave PAW program VASP 6.6.1. The cell has 156 sites, on a lattice from r²SCAN in our DFT code, with one mean-value k-point, a cutoff of 410 eV, a finer grid for the density than usual and the PAW files Ga_d_GW and N. The start is the lowest state of this charge in an earlier search of many sites, shapes and spins, in r²SCAN and HSE06. Its relaxation is in the meta-GGA r²SCAN, as a closed shell. That state's bonds, charges and core levels are used to choose at most three atoms, within 5.5 Å of the defect. On that structure, r²SCAN, the screened hybrid HSE06 and the GGA PBEsol give each one's binding energy as the difference of two total energies (ΔSCF), without and with a whole core hole. Its electron leaves the cell, the valence electrons relax, and the atoms and the other core electrons are held. The hole has no spin, and there is no spin–orbit coupling. Such an energy holds a constant of the PAW file, so only its shift is given, from a reference in the same supercell. Our own code aligns each cell with the perfect one by its far atoms' core levels, and takes out the potential of a charged defect's images, as Kumagai and Oba's point charges (Phys. Rev. B 89, 195205) in the crystal's calculated static permittivity. Bader charges are from critic2, with the smooth valence density summed in the whole density's basins, so they can differ from all-electron ones. The warm-ups start from neutral atoms' density, which in a charged cell draws a harmless warning from VASP's mixer (BRMIX).", "definitions": "A positive shift is to a higher binding energy. It's that between two peaks of one sample, with one Fermi level, in the limit of few defects. A defect that moves the Fermi level also moves all the peaks together, which isn't counted. A charged defect's own potential is counted, with no screening by free carriers or by a nearby defect of the other sign. The initial-state part is from the Kohn–Sham core level in the ground state, and the screening part is the rest, which is negative where the electrons screen the hole better than at the reference. The final state is the one that an SCF with a closed shell reached, and there are no satellites, widths or intensities. Few atoms lie beside a dilute defect, so a shift doesn't show that its peak could be seen. A small v is a vacancy.", "lab_check": "This method missed its lab check, whose mark was a mean miss of 25%. On 36 shifts of a host's atom with one or two known bonds changed, r²SCAN's mean miss was 0.63 eV, or 56% of the measured shifts' mean size (59% in HSE06 and 52% in PBEsol). Of the 34 that were measured at 0.3 eV or more, it gave 33 the right sign and 1 almost no shift, but it gave the smaller shift of Si–H in silicon the wrong sign. All are lines of O, C, Si, Ge or As, so no metal's line was checked, and none was measured at a lone defect in a bulk crystal. They are of the same bond at a surface, at an interface or in a film, where its strain, screening and charge differ. Our shift was too large in 13 of the 14 where our defect was charged (mostly O–H), and too small in 15 of the 22 where it was neutral. On 6 shifts between two forms of a guest, mostly in heavily doped or implanted samples, r²SCAN's mean miss was 2.55 eV (89%), with every sign right. Most of that miss is from two shifts in SiO₂ between forms of opposite charge, which it made about 2.5 times too large.", "known_error": "In our tests in r²SCAN, a cell about twice as large moved 35 shifts at 16 charged defects by a mean 0.02 eV (1.5% of their mean size) and at most 0.08, and 12 shifts at 6 neutral ones by a mean 0.04 eV (6%) and at most 0.15, at a deep defect in silicon. A cutoff of 600 eV with harder PAW files for the light elements moved 20 shifts by a mean 0.01 eV (0.7%). Like atoms' core levels in the perfect cells differ by up to 0.04 eV, and mostly by under 0.01, so a shift of under 0.1 eV means little. Searching 61 defects again, with three times the random moves, found a lower state at 7 of their 183 stable charges (4%).", "lines": [{"line": "N 1s", "atom": "N2", "which": "part of the defect itself, on no site of N's own or sharing one", "neighbours_in_r²SCAN": "2 N at 1.24 to 1.36 Å and 1 Ga at 1.89 Å", "Bader_charge_in_r²SCAN_e": -0.38, "against": "the line of N in the perfect crystal", "shift_eV": {"r²SCAN": 3.58, "HSE06": 3.73, "PBEsol": 3.38}, "agreement_between_methods": "The three methods agree on the sign. They span 0.35 eV, or 10% of their mean size.", "parts_in_r²SCAN_eV": {"initial_state": 3.21, "screening": 0.37}, "alignment_and_images_included_in_r²SCAN_eV": 0.09, "reference_sites_in_r²SCAN": [{"neighbours": "4 Ga at 1.95 Å", "Bader_charge_e": -1.61}]}, {"line": "Ga 2p", "atom": "Ga6", "which": "the Ga whose bonds the defect changes most, or one of several such, which is on or near a site of its own, 2.0 Å from the nearest part of the defect", "neighbours_in_r²SCAN": "5 N at 1.98 to 2.04 Å", "Bader_charge_in_r²SCAN_e": 1.68, "against": "the line of Ga in the perfect crystal", "shift_eV": {"r²SCAN": -0.27, "HSE06": -0.25, "PBEsol": -0.29}, "agreement_between_methods": "The three methods agree on the sign. They span 0.04 eV, or 15% of their mean size.", "parts_in_r²SCAN_eV": {"initial_state": -0.29, "screening": 0.02}, "alignment_and_images_included_in_r²SCAN_eV": 0.09, "reference_sites_in_r²SCAN": [{"neighbours": "4 N at 1.95 Å", "Bader_charge_e": 1.61}]}, {"line": "N 1s", "atom": "N10", "which": "of the N at and around the defect, the one with the largest negative initial-state shift, which is on or near a site of its own, 2.5 Å from the nearest part of the defect", "neighbours_in_r²SCAN": "4 Ga at 1.86 to 2.03 Å", "Bader_charge_in_r²SCAN_e": -1.59, "against": "the line of N in the perfect crystal", "shift_eV": {"r²SCAN": -0.5, "HSE06": -0.48, "PBEsol": -0.47}, "agreement_between_methods": "The three methods agree on the sign. They span 0.03 eV, or 6% of their mean size.", "parts_in_r²SCAN_eV": {"initial_state": -0.51, "screening": 0.01}, "alignment_and_images_included_in_r²SCAN_eV": 0.09, "reference_sites_in_r²SCAN": [{"neighbours": "4 Ga at 1.95 Å", "Bader_charge_e": -1.61}]}], "structure_in_r²SCAN": {"shape": "One N lies between the sites, with 1 N at 1.24 Å and 2 Ga at 1.94 to 2.03 Å. One N lies 0.80 Å from a 4-fold site of N, with 2 N at 1.24 to 1.36 Å and 1 Ga at 1.89 Å. Those two atoms are 1.24 Å apart. Of the host's other atoms, these have drawn apart: Ga–N from 1.95 to 3.03 Å.", "largest_force_eV_per_Å": 0.03, "triplet_above_the_closed_shell_at_this_structure_and_k_point_eV": 1.88, "nearest_and_most_shifted_atoms": {"columns": "atom, x, y and z (Å from the defect's middle), Bader charge (e), and initial-state shift (eV; Ga 2p and N 1s) from its own site in the perfect crystal, or for one of the defect's own atoms from its reference", "rows": ["N1 0.277 0.255 -0.496 -0.62 +0.49", "N2 -0.276 -0.254 0.496 -0.38 +3.21", "N3 -1.600 0.034 0.579 -0.98 +0.23", "Ga4 0.960 -1.357 1.413 +1.59 +0.26", "Ga5 -1.108 -0.108 -1.806 +1.64 +0.19", "Ga6 2.068 -0.238 -1.323 +1.68 -0.29", "N7 0.528 -1.242 -2.211 -1.56 -0.36", "Ga8 -1.199 1.831 1.267 +1.62 +0.23", "Ga9 0.495 2.493 -1.394 +1.65 -0.04", "N10 2.382 -0.293 0.677 -1.59 -0.51", "N11 0.494 2.534 0.592 -1.57 +0.13", "N12 -1.133 1.770 -2.213 -1.61 -0.35", "N13 2.117 1.606 -2.039 -1.61 -0.17", "Ga14 -2.830 -1.187 1.282 +1.62 -0.03", "Ga15 2.124 1.567 1.220 +1.62 +0.07", "N16 0.589 -3.035 0.558 -1.60 +0.19", "Ga17 3.898 -1.197 1.264 +1.61 -0.24"]}, "primitive_cell_Å": ["3.1839 0.0000 0.0000", "-1.5920 2.7574 0.0000", "0.0000 0.0000 5.1846"], "supercell_matrix": [[3, -1, 1], [-2, -3, 2], [1, -2, -2]], "nearest_image_Å": 12.6}, "run_times": ["r²SCAN relaxation in VASP, with core levels and a triplet's single point (158 atoms): 2,386 s on 16 vCPUs (Intel Xeon).", "r²SCAN relaxation of the perfect cell in VASP, with core levels (156 atoms): 701 s on 16 vCPUs (AMD EPYC).", "r²SCAN single point in VASP, and its Bader charges in critic2, 2 runs (156 to 158 atoms): 435 to 605 s each on 16 vCPUs (AMD EPYC).", "r²SCAN single points without a core hole and with each, in VASP, from a semilocal warm-up, 3 runs (156 to 158 atoms): 970 to 2,621 s each on 16 vCPUs (AMD EPYC).", "HSE06 single point without a core hole, in VASP, from a semilocal warm-up, 2 runs (156 to 158 atoms): 2,126 to 3,015 s each on 16 vCPUs (AMD EPYC, Intel Xeon).", "HSE06 single point with a core hole, in VASP, from a semilocal warm-up, 5 runs (156 to 158 atoms): 1,786 to 3,195 s each on 16 vCPUs (AMD EPYC, Intel Xeon).", "PBEsol single points without a core hole and with each, in VASP, from a semilocal warm-up, 3 runs (156 to 158 atoms): 486 to 1,542 s each on 16 vCPUs (AMD EPYC).", "PBEsol single point without a core hole, in VASP, from a semilocal warm-up (156 atoms): 181 s on 16 vCPUs (Intel Xeon)."]}